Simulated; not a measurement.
{"formula": "Rb2KMnO4", "space_group": "Imm2", "property": "Bader charges", "method": {"name": "r²SCAN+U (U = 1.7 eV on Mn), with Bader's analysis of the density", "program": "our DFT code", "known_error": "In our tests on over 100 crystals, our DFT code's and VASP's mean charges of an element differed by 0.01 e in the median, and by about 0.3 e at most, in perchlorates, where our DFT code's match a calculation with all the electrons."}, "notes": ["A Bader charge is not an oxidation state: in a salt it's usually smaller, and in an alloy it also counts how the atoms share the space.", "Our own script averages the atoms' charges, and gives any maximum of the density on a bond between two like atoms of a non-metal or metalloid to those atoms.", "The remaining notes are on the crystal's structure and ground state.", "In our tests on oxides, the gap in r²SCAN with a U missed measured ones by 0.5 eV on average, and was about as often too wide as too narrow.", "r²SCAN+U can choose the wrong magnetic order, or give one to a crystal that really has none."], "caution": "The crystal's structure or ground state is in some doubt; see the notes after the results.", "structure": {"cell": {"a": 6.122, "b": 8.209, "c": 6.43}, "sites": [["Rb", "4d", 0, 0.2406, 0], ["K", "2a", 0, 0, 0.4896], ["Mn", "2b", 0, 0.5, 0.555], ["O", "4c", 0.2776, 0, 0.211], ["O", "4d", 0, 0.3277, 0.4101]], "relaxed_in": "r²SCAN+U (U = 1.7 eV on Mn)", "starting_structure": "a calculated one, made by putting other elements into a structure from the Materials Project or the Crystallography Open Database and relaxing it with the learned potential PET-OMat"}, "values": {"mean_charges_e": {"Rb": 0.85, "K": 0.86, "Mn": 1.94, "O": -1.13}, "mean_basin_volumes_Å3": {"Rb": 27.7, "K": 21.9, "Mn": 7.9, "O": 18.7}}, "ground_state": {"method": "r²SCAN+U", "program": "our DFT code", "energy_above_hull_meV_per_atom": 59, "magnetic_order": "ferromagnetic", "kind_of_order_is_decided_in_this_method": false}, "notes_on_the_results": {"notes": ["The remaining notes are on the crystal's structure and ground state.", "The magnetic order is undecided, since the lowest states are too close to rank with confidence.", "The gap depends on the order: in r²SCAN+U and on the same k-points, another state, with opposed spins and no net moment, has a gap that is 0.15 eV wider."]}, "run_times": {"this_property": ["Our DFT code, r²SCAN+U single point with Bader charges (8 atoms, 6×6×6 k-mesh, spin-polarised): 79 s on 4 vCPUs (Intel Xeon)."]}}